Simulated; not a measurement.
{"formula": "NaF", "space_group": "Fm-3m", "property": "relaxed structure and ground state", "method": {"name": "revPBE+D3", "program": "dft", "in_general": "The crystal is relaxed with density functional theory in a plane-wave PAW code, using revPBE+D3, with spin. That is revPBE, a GGA functional, with the D3(BJ) correction for dispersion forces. DFT starts from a learned potential's guess (PET-MAD or PET-OMat) where that lies near the starting structure, and from the starting structure too where the guess goes far. A few collinear magnetic orders are tried wherever a moment survives, and the relaxation keeps the starting symmetry unless such an order lowers it. All this is at 0 K, for perfectly ordered crystals, without zero-point energy, spin–orbit coupling or a Hubbard U."}, "structure": {"cell": {"a": 4.658}, "sites": [["Na", "4a", 0, 0, 0], ["F", "4b", 0.5, 0.5, 0.5]], "relaxed_in": "revPBE+D3", "starting_structure": "a measured one from the Crystallography Open Database", "before_relaxation": {"space_group": "Fm-3m", "cell": {"a": 4.634}, "sites": [["Na", "4a", 0, 0, 0], ["F", "4b", 0.5, 0.5, 0.5]]}}, "values": {"volume_Å3_per_atom": 12.63, "density_g_per_cm3": 2.76, "formation_energy_eV_per_atom": -2.786, "band_gap_eV": 6.52, "least_direct_gap_eV": 6.52, "magnetic_order": "none"}, "measured": ["Measured at 303 K: a = 4.634 Å (Deshpande, Acta Crystallographica, 1961; COD 9007457). The relaxed volume is 1.6% larger."], "notes_on_the_results": {"notes": ["Relaxed NaF: space group Fm-3m, 2 atoms in the primitive cell, 12.63 Å³ per atom, 2.76 g/cm³", "Neighbours: Na has 6 F at 2.33 Å [NaF₆ octahedron]. F has 6 Na at 2.33 Å. The shortest Na–Na distance is 3.29 Å.", "Formation energy: −2.786 eV per atom, from bcc Na (space group Im-3m) and F₂ molecules.", "Magnetism: no moments survive from a start with parallel spins.", "Band gap (revPBE+D3): 6.52 eV, direct, at Γ."]}, "run_times": {"this_calculation": ["revPBE+D3 single point, 2 runs (2 atoms): 1 s (7×7×7 k-mesh, spin-polarised) and 1 s (11×11×11 k-mesh) on 4 vCPUs (Intel Xeon).", "revPBE+D3 relaxation (2 atoms, 7×7×7 k-mesh, 5 steps): 3 s on 4 vCPUs (Intel Xeon).", "revPBE+D3 single point with band energies, 2 runs (2 atoms, 7×7×7 k-mesh): 1 s (bands at 83 k-points) and 1 s (bands at 2 k-points) on 4 vCPUs (Intel Xeon).", "s-dftd3, D3 dispersion energies at several volumes (2 atoms): 1 s on 4 vCPUs (AMD EPYC).", "Together these used 32 vCPU-seconds."]}}